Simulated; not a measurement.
{"formula": "TaSe2", "space_group": "R3m", "property": "a calculation that gave no result", "of": {"calculation": "magnetocrystalline anisotropy", "settings": {"functional": "r2SCAN", "self-consistent": false}}, "method": {"name": "magnetocrystalline anisotropy, for the crystal as relaxed in r²SCAN+rVV10", "program": "dft"}, "caution": "The crystal's structure or ground state is in some doubt; see the notes after the results.", "structure": {"cell": {"a": 3.469, "c": 38.144}, "sites": [["Ta", "3a", 0, 0, 0], ["Ta", "3a", 0, 0, 0.1662], ["Se", "3a", 0, 0, 0.2903], ["Se", "3a", 0, 0, 0.4561], ["Se", "3a", 0, 0, 0.543], ["Se", "3a", 0, 0, 0.7097]], "relaxed_in": "r²SCAN+rVV10", "starting_structure": "a calculated one from the Materials Project"}, "ground_state": {"method": "r²SCAN+rVV10", "program": "dft", "energy_above_hull_meV_per_atom": 9, "magnetic_order": "ferromagnetic"}, "notes_on_the_results": {"notes": ["The anisotropy is not settled, since the spins' response to spin–orbit coupling could not be solved.", "The remaining notes are on the crystal's structure and ground state.", "The crystal lies 9 meV per atom above another structure of this formula, a measured one (COD 2310532) in space group P6_3/mmc.", "DFT often gives a metal weak moments that the real one lacks, so this one's may not be real.", "The ground state leaves out spin–orbit coupling, which is strong on Ta, and can change or remove the moments, and with them the order and any gap."]}, "run_times": {"this_calculation": ["r²SCAN single point with force-theorem magnetic anisotropy, stopped by an error (6 atoms, 288 k-points, spin-polarised): 41 s on 16 vCPUs (AMD EPYC)."]}}